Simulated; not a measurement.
{"formula": "BaCa3Rh", "space_group": "Pmma", "property": "electric field gradients and quadrupole couplings", "method": {"name": "r²SCAN", "program": "dft", "known_error": "These runs use the DFT code's usual PAW data, as the ground state did."}, "notes": ["The gradients are for atoms at rest. Vzz is the tensor's principal value of largest size. A coupling is the size of eQVzz/h, for the isotope's tabulated quadrupole moment Q (Stone, IAEA, INDC(NDS)-0833, 2021). A site's number counts its element's sites in the structure's order.", "The gradients are those of the magnetic state, whose order, uneven filling of the orbitals or slight distortion can give a site a gradient or an asymmetry that the structure's symmetry forbids. Where it makes a site's atoms differ, the largest is given. An NQR line leaves out the hyperfine field of that order, which would split it.", "The remaining notes are on the crystal's structure and ground state.", "r²SCAN can give a metal moments that are too large, or that the real one lacks, and can choose the wrong order."], "caution": "Some of these results are doubtful; see the notes after them.", "structure": {"cell": {"a": 6.469, "b": 8.379, "c": 7.082}, "sites": [["Ba", "2e", 0.25, 0, 0.3012], ["Ca", "2f", 0.25, 0.5, 0.3224], ["Ca", "4k", 0.25, 0.2725, 0.8294], ["Rh", "2b", 0, 0.5, 0]], "relaxed_in": "r²SCAN", "starting_structure": "a calculated one from the Alexandria database"}, "values": {"sites": {"Ba": {"Vzz_1e21_V_per_m2": -2.23, "asymmetry": 0.32, "Vzz_axis": "along c", "isotope": "137Ba", "quadrupole_coupling_size_MHz": 12.7, "highest_NQR_line_MHz": 6.46}, "Ca1": {"Vzz_1e21_V_per_m2": 1.62, "asymmetry": 0.61, "isotope": "43Ca", "quadrupole_coupling_size_MHz": 1.6, "highest_NQR_line_MHz": 0.329}, "Ca2": {"Vzz_1e21_V_per_m2": -2.0, "asymmetry": 0.68, "isotope": "43Ca", "quadrupole_coupling_size_MHz": 1.97, "highest_NQR_line_MHz": 0.401}, "Rh": {"Vzz_1e21_V_per_m2": -7.76, "asymmetry": 0.42}}}, "ground_state": {"method": "r²SCAN", "program": "dft", "energy_above_hull_meV_per_atom": null, "magnetic_order": "ferromagnetic"}, "notes_on_the_results": {"notes": ["At Ca1, Ca2 and Rh, a coarser mesh of k-points may change the gradient by up to a quarter, or by 0.04 × 10²¹ V/m² where it is small.", "The remaining notes are on the crystal's structure and ground state.", "We don't give the energy above the hull, which is in doubt."]}, "run_times": {"this_property": ["r²SCAN single point with electric field gradients (10 atoms, 1,008 k-points, spin-polarised): 2.8 min on 16 vCPUs (Intel Xeon).", "r²SCAN single point with electric field gradients on a coarser k-mesh as a check (10 atoms, 504 k-points, spin-polarised): 82 s on 16 vCPUs (Intel Xeon).", "Together these used 67 vCPU-minutes."]}}